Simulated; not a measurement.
{"formula": "CdZnPdF6", "space_group": "P-31c", "property": "magnetic ground state among collinear orders", "method": {"name": "r²SCAN", "program": "dft", "known_error": "On insulators without a U in our tests, it told rightly whether a magnet has a net moment or is an antiferromagnet in 124 of 135, missed measured ordered moments by 0.4 μB on average, and gave an order to 9 of 22 that really have none. Its competing phases and elements may have used any of our builds. Put on one zero, their energies agreed within 0.13 meV per atom in nine of ten, but about one magnetic run in fifty ended in another state."}, "notes": ["The moments are spins alone, and a site's is that within a sphere whose radius is about 0.4 of its atom's shortest bond."], "caution": "Some of these results are doubtful; see the notes after them.", "structure": {"cell": {"a": 5.438, "c": 9.419}, "sites": [["Cd", "2b", 0, 0, 0], ["Zn", "2c", "1/3", "2/3", 0.25], ["Pd", "2d", "2/3", "1/3", 0.25], ["F", "12i", 0.0206, 0.3529, 0.1325]], "relaxed_in": "r²SCAN", "starting_structure": "a calculated one from the Alexandria database"}, "values": {"magnetic_order": "antiferromagnetic", "kind_of_order_is_decided_in_this_method": true, "net_moment_μB_per_formula_unit": 0.0, "site_moments_μB": {"Pd": [1.43, -1.43], "F": [0.07, -0.07]}, "list_of_orders": [{"order": "the ground state's order (spins opposed in none of the Pd–Pd pairs at 5.44 Å and all at 5.66 Å)", "energy_meV_per_magnetic_atom": -0.9}, {"order": "spins opposed in 2/3 of the Pd–Pd pairs at 5.44 Å and 2/3 at 5.66 Å", "energy_meV_per_magnetic_atom": -0.7}, {"order": "spins opposed in 2/3 of the Pd–Pd pairs at 5.44 Å and half at 5.66 Å", "energy_meV_per_magnetic_atom": -0.6}, {"order": "spins opposed in 2/3 of the Pd–Pd pairs at 5.44 Å and 1/3 at 5.66 Å", "energy_meV_per_magnetic_atom": -0.5}, {"order": "parallel spins", "energy_meV_per_magnetic_atom": 0}]}, "ground_state": {"method": "r²SCAN", "program": "dft", "energy_above_hull_meV_per_atom": 36}, "notes_on_the_results": {"notes": ["By their coarse meshes of k-points, the list's energies can be several meV off.", "The lowest orders that were compared lie within 1 meV per magnetic atom of each other, so in this method the crystal would order only below about 10 K, if at all, unless other pairs of spins couple more strongly.", "Spins are parallel out to 5.44 Å, and opposed in all of the Pd–Pd pairs at 5.66 Å and in all at 7.85 Å. The spins form alternating (001) layers, 4.7 Å apart.", "This is the lowest state found from seven collinear starts. The list's distances and energies, per Pd, are from rougher runs with fewer k-points, on the structure relaxed from parallel spins. With the full k-points, and relaxed only where that promised a gain, this state lies 0.9 meV per Pd below parallel spins. Relaxing this order promised next to no gain, so its structure is the one to which the parallel start relaxed. The list leaves out further states, from −0.5 up.", "Without a U, the gap in r²SCAN of a compound with moments on an open d shell can be several times too narrow."]}}